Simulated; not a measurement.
{"formula": "SrZr(PO4)2", "space_group": "P-1", "property": "doping limits", "method": {"name": "r²SCAN supercells of the charged native defects, at one k-point, corrected for their size, and set against HSE06's band edges", "program": "VASP 6.6.1, with our DFT code for the band edges and the permittivity, and pydefect 0.10.1 for the correction", "known_error": "Where two crystals' limits differed by 0.75 eV or more, the one with the lower value had reached the higher measured carrier density in 26 of 26 p-type pairs, mostly against three oxides, and 36 of 47 n-type ones, and in wide gaps the limits can be too hopeful by 0.7 eV or more."}, "notes": ["The limits are from vacancies of Sr, Zr, P and O; the vacancy of a whole PO₄ ion; interstitial Sr, Zr, P and O; the antisites O on Sr, O on Zr, O on P, Sr on O, Zr on O, Zr on Sr, P on O, P on Sr, P on Zr, Sr on Zr and Zr on P. Of the sites of O, only three were calculated. Net charges are in brackets, with any spin. With its electrons paired, each is taken at its usual charges, or, if it has none, at growing charges of both signs, up to one that is too great for it, and beyond 4 only as far as its ions' full charges lead. Unpaired electrons are tried where one of those states has a level for them. A listed state needn't be the defect's stable one anywhere in the gap, and at a high charge may include carriers that the host traps beside it. No molecular ion was calculated as an interstitial. The supercell has 96 atoms, and its images lie 10.8 Å apart. There, at one mean-value k-point, away from Γ, VASP relaxed 183 defect structures with PBEsol, and then, with r²SCAN, each defect's best at each charge that it held. A relaxation stops, often at its first step in the second functional, once it is predicted to gain under 4 meV more in the first or 8 meV in the second, and that gain is counted. One that runs out of steps may have up to 50 meV left. The size correction (after Kumagai and Oba) uses a static permittivity of 8.6 to 11.8 by axis.", "A limit is the Fermi level at which the first of these native defects costs nothing, and says nothing of whether a dopant dissolves or is shallow.", "The remaining notes are on the crystal's structure and ground state.", "The gap in r²SCAN is typically 20 to 30% too narrow, by our tests."], "caution": "Some of these results are doubtful; see the notes after them.", "values": {"host_band_gap_eV": 6.1, "p_type_limit_above_valence_band_eV": null, "n_type_limit_below_conduction_band_eV": 1.26, "growth_for_these_limits": "the best for each doping"}, "structure": {"cell": {"a": 5.143, "b": 7.753, "c": 7.911, "alpha": 92.6, "beta": 95.97, "gamma": 90.35}, "sites": [["Sr", "2i", 0.1988, 0.0241, 0.2705], ["Zr", "2i", 0.1614, 0.5268, 0.2224], ["P", "2i", 0.2847, 0.2492, 0.872], ["P", "2i", 0.2995, 0.7098, 0.6251], ["O", "2i", 0.0617, 0.6858, 0.7281], ["O", "2i", 0.0878, 0.2574, 0.7091], ["O", "2i", 0.192, 0.4175, 0.9663], ["O", "2i", 0.2387, 0.0872, 0.961], ["O", "2i", 0.2697, 0.5803, 0.4732], ["O", "2i", 0.3105, 0.8971, 0.5778], ["O", "2i", 0.4301, 0.7266, 0.1679], ["O", "2i", 0.4518, 0.3335, 0.2594]], "relaxed_in": "r²SCAN", "starting_structure": "a calculated one from the Materials Project"}, "ground_state": {"method": "r²SCAN", "program": "our DFT code", "energy_above_hull_meV_per_atom": 5, "magnetic_order": "none"}, "notes_on_the_results": {"notes": ["Aligned by the mean electrostatic potential, HSE06's valence-band top lies 0.82 eV below r²SCAN's, and its conduction-band bottom 0.43 eV above r²SCAN's, whose gap is 4.85 eV with the supercell's settings. HSE06 can make a gap this wide too narrow, and both limits too hopeful. In our tests the limits were up to 0.7 eV too hopeful in main-group oxides and nitrides, and the gaps fell shortest in salts, while those of titanates and a tantalate were about right. The chemical potentials are bounded by the crystal's competing phases, calculated in our DFT code with r²SCAN at 0 K, and by O₂ at 1000 K and 1 bar, with free energies from CODATA and the NIST-JANAF tables. Any lower form of its own formula is ignored. These energies put the crystal 5 meV per atom above its competing phases of other formulas, which is within the functional's error, so it is taken as level with them, which narrows the chemical potentials' range or fixes them.", "p-type limit: not settled, since the whole cell rearranged around one form of Sr on O (4+) and one form of Zr on O (6+), which might pin first. The structures that did settle put it at 1.23 eV or more, counted from the valence-band top into the gap. With the Fermi level at that value, the O vacancy (2+) costs nothing. This is with chemical potentials, counted from the elements at 0 K, of −6.75 eV for Sr, −9.18 eV for Zr, −6.03 eV for P and −1.10 eV for O, in equilibrium with O₂ gas at 1000 K and 1 bar, solid Sr₃(PO₄)₂ from the Materials Project, solid SrZr₄(PO₄)₆ from the Materials Project and solid Sr₂P₂O₇ from the Materials Project.", "In that growth, with the Fermi level at the valence-band top, the formation energies, in the order in which the donors would pin it, are −2.46 eV for the O vacancy (2+), −2.39 eV for Zr on Sr (2+), −3.24 eV for the PO₄ vacancy (3+), −2.06 eV for interstitial Sr (2+), −3.81 eV for interstitial Zr (4+), −2.96 eV for Sr on O (4+), −3.88 eV for Zr on O (6+), −2.00 eV for Zr on O (5+, spin 1/2), −1.89 eV for interstitial P (5+), −0.74 eV for interstitial Zr (3+, spin 1/2), −0.40 eV for Zr on O (4+), −0.20 eV for Sr on O (3+, spin 1/2), −0.06 eV for P on O (5+), 0.59 eV for interstitial P (4+, spin 1/2), 0.97 eV for the PO₄ vacancy (2+, spin 1/2), 2.43 eV for P on O (4+, spin 1/2), 2.49 eV for Zr on O (3+, spin 1/2), 1.84 eV for Sr on O (2+), 3.04 eV for P on O (3+), 5.18 eV for P on Sr (3+), 3.49 eV for P on Sr (2+, spin 1/2), 1.81 eV for Zr on Sr (+, spin 1/2), 2.02 eV for P on Zr (+), 5.40 eV for O on Sr (2+, spin 1), 2.84 eV for interstitial Sr (+, spin 1/2), 5.75 eV for P on O (2+, spin 1/2), 8.98 eV for O on P (3+), 6.77 eV for Zr on O (2+), 7.43 eV for O on P (2+, spin 1/2), 3.93 eV for P on Sr (+), 5.94 eV for O on Sr (+, spin 1/2), 6.82 eV for O on P (+), 8.26 eV for P on O (+) and 11.04 eV for Zr on O (+, spin 1/2). Where a defect costs more at a greater charge, by these energies it never takes that charge with the Fermi level in the gap. For a lower form of P on O (3+) there is only a rough estimate from PBEsol, by which it would pin the Fermi level later. Around the O vacancy (2+), one O atom nearby moves 1.3 Å towards the site, and then has 2 P at 1.65 Å, while one other O atom moves 0.9 Å away from the site.", "n-type limit: 1.26 eV, counted from the conduction-band bottom into the gap. With the Fermi level there, Sr on Zr (2−) costs nothing. This is with chemical potentials, counted from the elements at 0 K, of −4.21 eV for Sr, −4.11 eV for Zr, 0.00 eV for P and −3.56 eV for O, in equilibrium with elemental P, solid Sr₃(PO₄)₂ from the Materials Project, solid SrZr₄(PO₄)₆ from the Materials Project and solid ZrO₂ from the Materials Project.", "In that growth, with the Fermi level at the conduction-band bottom, the formation energies, in the order in which the acceptors would pin it, are −2.52 eV for Sr on Zr (2−), −1.88 eV for the Sr vacancy (2−), −2.16 eV for O on Sr (4−), −1.49 eV for the Zr vacancy (4−), −0.15 eV for interstitial O (2−), 1.09 eV for the P vacancy (5−), 0.54 eV for P on O (2−, spin 1/2), 1.64 eV for O on Zr (6−), 0.98 eV for P on O (3−), 1.21 eV for O on Sr (3−, spin 1/2), 1.76 eV for the P vacancy (4−, spin 1/2), 1.48 eV for the Zr vacancy (3−, spin 1/2), 0.69 eV for Zr on P (−), 3.45 eV for O on Zr (5−, spin 1/2), 0.70 eV for P on O (−), 4.54 eV for O on P (5−), 4.09 eV for O on Zr (4−), 5.49 eV for O on P (4−, spin 1/2), 3.46 eV for O on Sr (2−), 5.97 eV for O on Zr (3−, spin 1/2), 8.68 eV for Zr on O (4−), 7.36 eV for O on P (3−), 8.08 eV for Zr on O (3−, spin 1/2), 2.83 eV for the Sr vacancy (−, spin 1/2), 2.94 eV for Sr on Zr (−, spin 1/2), 2.94 eV for interstitial O (−, spin 1/2), 8.04 eV for Zr on O (2−), 8.98 eV for O on Zr (2−), 9.10 eV for O on P (2−, spin 1/2), 9.71 eV for Sr on O (2−), 7.12 eV for O on Sr (−, spin 1/2), 7.96 eV for Zr on O (−, spin 1/2), 8.26 eV for Sr on O (−, spin 1/2), 12.96 eV for O on P (−) and 13.03 eV for O on Zr (−, spin 1/2). Where a defect costs more at a greater charge, by these energies it never takes that charge with the Fermi level in the gap. For a lower form of O on P (5−) there is only a rough estimate from PBEsol, by which it would pin the Fermi level later. Sr on Zr (2−) has 7 O at 2.41 to 2.67 Å, where Zr had 7 O at 2.03 to 2.29 Å, and lies 0.3 Å off the site, and one O atom has moved 1.1 Å away from the defect's site.", "O on Sr (4+), O on Sr (3+), O on Zr (2+), O on Zr (+), Sr on O (5+), P on O (7+) and P on O (6+) are left out, since each doesn't hold that charge here, and takes electrons from the valence band or from distant atoms. O on P (7−), O on P (6−), Sr on O (4−) and Sr on O (3−) are left out, since each doesn't hold that charge here, and gives electrons to the conduction band or to distant atoms. Whether a defect holds a charge was tested only in PBEsol or r²SCAN, so a state that is left out might be held with the Fermi level between r²SCAN's band edge and HSE06's. One of the runs for each of O on Sr (4−), O on Zr (4−), O on Zr (6−), O on P (3−), O on P (5−) and O on P (7−) gave no usable energy, so a cheaper form may have been missed. A hole or an electron in a wide orbital that is made of a band's own states is taken to move with that band's edge from r²SCAN to HSE06. The formation energies above include that change, which is 1.63 eV for O on P (3+), 1.63 eV for P on Sr (3+), 0.85 eV for Sr on O (2−) and 0.82 eV for Sr on Zr (−, spin 1/2)."]}, "run_times": {"this_property": ["Our DFT code, r²SCAN single point (24 atoms, 36 k-points): 18 s on 4 vCPUs (Intel Xeon).", "Our DFT code, HSE06 single point with band energies (24 atoms, 16 k-points, bands at 2 k-points): 95 s on 16 vCPUs (AMD EPYC).", "Our DFT code, r²SCAN single point with band energies (24 atoms, 64 k-points, bands at 4 k-points): 11 s on 16 vCPUs (AMD EPYC).", "Our DFT code, r²SCAN DFPT Γ-point phonons, permittivity and Born charges with their ground state (24 atoms, 36 k-points, further k-points of its own for the field's response): 63 s on 16 vCPUs (AMD EPYC).", "pydefect, finite-size charge corrections, 247 runs: 2 to 5 s each on 4 vCPUs, summing to 11 min.", "Its runs, timed or not, include those on the perfect crystal, and any on an element, but not those behind its hull of competing phases."]}}